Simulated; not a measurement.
{"formula": "Sr2Rh3Ga5", "space_group": "Ibam", "property": "optical response and colour of a metal", "method": {"name": "r²SCAN", "program": "dft", "known_error": "In our tests on 21 metals, its reflectance near 633 nm missed the measured one by 4 percentage points in the median, but by 19 to 28 in copper, TiN and AuAl₂, and in an earlier test by 38 in VN."}, "notes": ["The spectrum is that of independent particles, without local fields or spin–orbit coupling. The free electrons' damping isn't calculated, but taken as 0.1 eV. The transitions between bands are smeared by 0.1 eV, and their lifetimes, which would smooth peaks and dips, are left out.", "A reflectance is a flat surface's at normal incidence, and the colour is that of its mirror reflection in daylight. They and ε are means over polarisations. The film is free-standing and has that mean ε, and the sunlight is AM1.5G. The sphere is far smaller than the wavelength, and a value for a range is a mean over photon energy.", "The lowest plasmon is taken as the first energy at which ε₁ rises through zero with an ε₂ under 2, or under 5 if that zero is sharp. The strongest peak of energy loss can lie far higher. Over 8 eV ε₁ often grazes zero, so the plasmon can be many eV wide, and another zero could have counted. Its energy hasn't been tested against measurement."], "values": {"unscreened_plasma_energy_of_free_electrons_eV": 2.94, "least_unscreened_plasma_energy_over_polarisations_eV": 2.78, "polarisation_of_plasmon_and_onset": "none, as they are those of the mean ε", "lowest_plasmon_eV": 13.38, "interband_onset_eV": null, "reflectance_percent": {"450 nm": 49, "550 nm": 55, "633 nm": 60, "650 nm": 61}, "permittivity_at_633_nm": {"ε1": -6.5, "ε2": 15}, "interband_ε2": {"0.5 eV": 72, "0.75 eV": 48, "1 eV": 37, "1.25 eV": 28, "1.5 eV": 23, "2 eV": 14, "3 eV": 8.8, "5 eV": 5.1}, "plasmonic_quality_−ε1/ε2_at_633_nm": 0.44, "colour_CIELAB": {"L*": 79, "a*": 0, "b*": 6, "C*": 6}, "sunlight_absorbed_by_an_opaque_piece_percent": 39, "daylight_through_a_10_nm_film_percent": 32, "width_of_hyperbolic_range_eV": 0.0, "absorption_of_a_small_sphere_in_water_um2_per_um3": {"400 to 700 nm": 23, "700 to 1350 nm": 5.4}, "mean_interband_ε2_from_800_to_2500_nm": 39}, "structure": {"cell": {"a": 10.327, "b": 12.528, "c": 5.923}, "sites": [["Sr", "8j", 0.2305, 0.3627, 0], ["Rh", "4a", 0, 0, 0.25], ["Rh", "8j", 0.098, 0.6386, 0], ["Ga", "4b", 0.5, 0, 0.25], ["Ga", "8g", 0, 0.2151, 0.25], ["Ga", "8j", 0.1616, 0.096, 0]], "relaxed_in": "r²SCAN", "starting_structure": "a calculated one from the Alexandria database"}, "ground_state": {"method": "r²SCAN", "program": "dft", "energy_above_hull_meV_per_atom": 58, "magnetic_order": "none"}, "notes_on_the_results": {"notes": ["The free electrons' plasma energy is 2.94 eV (2.8 along a, 3.1 along b and 3.0 along c). The mean ε₁ first rises through zero at 4.28 eV, but with an ε₂ of 6.1 that is too damped to count as a plasmon. The lowest zero that is sharp, or has little loss, is the plasmon at 13.38 eV.", "The mean ε₂ of the transitions between bands is already over 1 at 0.3 eV, the lowest energy that is looked at, so no onset is given. A clear window, in which it stays under 1 just above the plasmon, is looked for only where the plasmon lies under 5 eV.", "At 633 nm, by axis, ε is −6.7 + 14i along a, −11 + 14i along b and −1.8 + 16i along c. Depending on the polarisation, it reflects 59% along a, 67% along b and 52% along c, a contrast of 15 points.", "The absorption of a small sphere of it in water has no strong, clear peak between 0.5 and 5 eV, but rises to 70 μm² per μm³ by 5 eV. The sphere's plasmon needs ε₁ near −3.5 and a small ε₂.", "From 3.73 eV to 5.09 eV, ε₁ is negative for one polarisation and positive for another, and that is the widest of several such stretches. But to count as hyperbolic it has to be larger in size than ε₂ in both, and no such range is 0.05 eV wide. Within that stretch it comes nearest at 4.06 eV, where ε is 1.3 + 5.7i along a, −1.2 + 6.2i along b and −1.4 + 6.3i along c."]}, "run_times": {"this_property": ["r²SCAN single point with independent-particle optics (20 atoms, 192 k-points, 96-point k-mesh for the optics, 298 bands, k·p interpolation between the k-points): 1.9 min on 16 vCPUs (Intel Xeon)."]}}